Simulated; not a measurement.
{"formula": "CaLaCo4As4", "space_group": "P4/mmm", "property": "relaxed structure and formation energy", "method": {"name": "r²SCAN", "program": "dft", "known_error": "On magnetic metals in our tests, it missed measured formation enthalpies by 0.08 eV per atom and volumes by 2% on average. Its competing phases and elements may have used any of our builds. Put on one zero, their energies agreed within 0.13 meV per atom in nine of ten, but about one magnetic run in fifty ended in another state."}, "notes": ["A learned potential took the relaxation's first steps, and DFT finished it. No distortion of lower symmetry was looked for, except any that an order of spins or orbitals brings, so the crystal may be unstable against one.", "The hull is built from a list of measured and predicted phases of these elements, in the same method. Most of those were relaxed by a learned potential and then loosely by DFT, which in a few left the potential's cell as it was.", "In our tests the cohesive energies of 22 transition metals missed by 0.4 eV per atom on average, and a compound carries its elements' errors in proportion.", "The states at the Fermi level are averaged over about 0.1 eV.", "A label such as As1 counts that element's sites, in the structure's order.", "Our list of phases has no other structure of this formula, so none was compared.", "r²SCAN puts the magnetic metals Cr, Fe and Co too low in energy beside many of their compounds, so one that has been made can seem unstable, most of all where that element is among its competing phases. In our tests, the formation energies of CoSb, Co₂P, Zr₂Co, HfCo₂, FeGe, FeSi and Cr₃Si lay about 0.1 to 0.2 eV per atom above measured ones, but those of Pt's alloys with Cr or Fe (CrPt₃, FePt, FePt₃ and Fe₃Pt) lay about as far below.", "r²SCAN can give a metal moments that are too large, or that the real one lacks, and can choose the wrong order."], "caution": "Some of these results are doubtful; see the notes after them.", "structure": {"cell": {"a": 4.034, "c": 10.32}, "sites": [["Ca", "1a", 0, 0, 0], ["La", "1d", 0.5, 0.5, 0.5], ["Co", "4i", 0, 0.5, 0.2428], ["As", "2g", 0, 0, 0.354], ["As", "2h", 0.5, 0.5, 0.1326]], "relaxed_in": "r²SCAN", "before_relaxation": {"source": "a calculated one, made by putting other elements into a structure from the Materials Project or the Crystallography Open Database and relaxing it with the learned potential PET-OMat", "space_group": "P4/mmm", "cell": {"a": 4.023, "c": 10.51}, "sites": [["Ca", "1a", 0, 0, 0], ["La", "1d", 0.5, 0.5, 0.5], ["Co", "4i", 0, 0.5, 0.2432], ["As", "2g", 0, 0, 0.3561], ["As", "2h", 0.5, 0.5, 0.1309]]}}, "values": {"formation_energy_eV_per_atom": -0.675, "energy_above_hull_meV_per_atom": 33, "cohesive_energy_eV_per_atom": 4.32, "band_gap_eV": 0.0, "states_at_fermi_level_per_eV_per_atom": 0.49, "unenhanced_sommerfeld_coefficient_mJ_per_K2_per_mol_of_atoms": 1.16, "density_g_per_cm3": 7.07, "volume_Å3_per_atom": 16.79, "magnetic_order": "ferromagnetic", "kind_of_order_is_decided_in_this_method": false, "net_moment_μB_per_formula_unit": 3.75, "dimensions_of_bonding": 3, "is_polar": false, "nearest_neighbours_Å": {"Co–As": 2.32, "Ca–As": 3.16, "La–As": 3.23}, "neighbours": {"Ca": "8 As at 3.16 Å [distorted CaAs₈ cube; 2 more As at 3.65 Å]", "La": "8 As at 3.23 Å, 8 Co at 3.33 Å and 4 La at 4.03 Å [distorted LaAs₈ cube; 2 more As at 3.79 Å]", "Co": "4 As at 2.32 Å, 4 Co at 2.85 Å, 2 Ca at 3.22 Å and 2 La at 3.33 Å [CoAs₄ tetrahedron, angles 104 to 121°]", "As1": "4 Co at 2.32 Å and 4 La at 3.23 Å", "As2": "4 Co at 2.32 Å, 1 As at 2.74 Å and 4 Ca at 3.16 Å"}, "lowest_mixture_of_other_formulas": [{"formula": "CoAs2", "space_group": "P2_1/c", "share_of_atoms": 0.3, "formation_energy_eV_per_atom": -0.277, "structure_is_from": "the Materials Project"}, {"formula": "Co", "share_of_atoms": 0.3}, {"formula": "CaAs", "space_group": "P-62m", "share_of_atoms": 0.2, "formation_energy_eV_per_atom": -1.288, "structure_is_from": "the Materials Project"}, {"formula": "LaAs", "space_group": "Fm-3m", "share_of_atoms": 0.2, "formation_energy_eV_per_atom": -1.838, "structure_is_from": "the Materials Project"}], "energy_above_that_mixture_meV_per_atom": 33}, "notes_on_the_results": {"notes": ["Through its 8 As, Ca shares faces with 4 Ca, edges with 4 Ca and 8 Co, and corners with 16 Co. Through its 8 As, La shares faces with 4 La, edges with 4 La and 8 Co, and corners with 16 Co. Through its 4 As, Co shares edges with 2 Ca, 2 La and 4 Co, and corners with 4 Ca, 4 La and 4 Co (Co–As–Co 121°).", "The formation energy is relative to fcc Ca, double hcp La, ferromagnetic fcc Co (lower in r²SCAN than its usual form) and black As (not its usual form).", "The magnetic order is undecided, since the lowest states are too close to rank with confidence."]}, "run_times": {"relaxation_and_ground_state": ["r²SCAN single point, 11 runs: from 11 s (10 atoms, 64 k-points, spin-polarised) to 35 s (20 atoms, 98 k-points, spin-polarised, light settings) on 4 vCPUs (AMD EPYC), summing to 4.1 min.", "r²SCAN single point, 9 runs (spin-polarised): from 12 s (20 atoms, 108 k-points, light settings) to 40 s (20 atoms, 280 k-points) on 16 vCPUs (AMD EPYC), summing to 3.0 min.", "r²SCAN relaxation, 3 runs (spin-polarised): from 16 s (10 atoms, 256 k-points, 6 steps) to 39 s (20 atoms, 128 k-points, 7 steps) on 16 vCPUs (AMD EPYC), summing to 90 s.", "r²SCAN single point, 2 runs (10 atoms, 196 k-points, spin-polarised, light settings): 58 to 63 s each on 4 vCPUs (AMD EPYC).", "r²SCAN single point with band energies (10 atoms, 576 k-points, bands at 148 k-points, spin-polarised): 24 s on 16 vCPUs (AMD EPYC).", "Together these used 1.7 vCPU-hours."]}}